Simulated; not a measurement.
{"formula": "GaAl2N3", "space_group": "Cm", "property": "point defect", "of": {"defect": "N on Ga's site", "site": ["Ga", "2a", 0, 0, 0]}, "method": {"name": "DD-RSH-CAM supercell at one k-point, with the atoms held where r²SCAN left them after a search in PBEsol, and corrected for its size", "program": "VASP 6.6.1, with our DFT code for the band gap and the permittivities, and pydefect 0.10.1 for the correction", "known_error": "This sort of defect wasn't checked systematically, but donors' levels deeper than 0.1 eV were 0.4 eV from measured ones on average, and anion vacancies' 0.2 eV."}, "notes": ["Only the nearest neighbours are listed, so longer bonds may be left out.", "The remaining notes are on the crystal's structure and ground state.", "The gap in r²SCAN is typically 20 to 30% too narrow, by our tests."], "caution": "Some of these results are doubtful; see the notes after them.", "structure": {"cell": {"a": 11.475, "b": 3.131, "c": 7.414, "beta": 104.81}, "sites": [["Ga", "2a", 0, 0, 0], ["Ga", "2a", 0.3325, 0, 0.6641], ["Al", "2a", 0.0556, 0, 0.6086], ["Al", "2a", 0.3866, 0, 0.2773], ["Al", "2a", 0.6655, 0, 0.3325], ["Al", "2a", 0.7208, 0, 0.945], ["N", "2a", 0.1281, 0, 0.8691], ["N", "2a", 0.1785, 0, 0.4785], ["N", "2a", 0.4621, 0, 0.5367], ["N", "2a", 0.5144, 0, 0.1574], ["N", "2a", 0.7913, 0, 0.2067], ["N", "2a", 0.8451, 0, 0.8202]], "relaxed_in": "r²SCAN", "starting_structure": "a calculated one from the Materials Project"}, "values": {"host_band_gap_eV": 5.42, "stable_charges": null, "transition_levels": [{"charges": "+2/+1", "above_valence_band_eV": 1.49, "below_conduction_band_eV": 3.92}, {"charges": "+1/0", "above_valence_band_eV": 2.73, "below_conduction_band_eV": 2.69}, {"charges": "0/-1", "above_valence_band_eV": 3.33, "below_conduction_band_eV": 2.08}, {"charges": "-1/-3", "above_valence_band_eV": null, "below_conduction_band_eV": null}]}, "ground_state": {"method": "r²SCAN", "program": "our DFT code", "energy_above_hull_meV_per_atom": 6, "magnetic_order": "none"}, "notes_on_the_results": {"notes": ["Charges from +2 to −4 were calculated, in a supercell of 96 atoms whose images lie 9.7 Å apart. There, at one mean-value k-point, away from Γ, VASP relaxed 26 defect structures with PBEsol, and then, with r²SCAN, the best at each charge that the defect held. A relaxation stops, often at its first step in the second functional, once it is predicted to gain under 4 meV more in the first or 8 meV in the second, and that gain is counted. One that runs out of steps may have up to 50 meV left. The size correction (after Kumagai and Oba) uses a static permittivity of 8.3 to 9.5 by axis. Of two sites it is on the one that is lowest at a charge of +2, by 0.03 eV in PBEsol. Its other charges were started only there, and on another site its levels may differ.", "VASP then ran DD-RSH-CAM on seven of the defect's structures and on the perfect cell, with the atoms held. Those are the states that were stable in r²SCAN or might become so, and the hybrid hasn't tested any other charge. The valence-band top is the perfect cell's highest level, moved by r²SCAN's step from its k-point to the true top, and the gap of 5.4 eV is DD-RSH-CAM's by our DFT code. DD-RSH-CAM's share of exact exchange falls from 100% at short range to 22% at long range, which is the inverse of the crystal's electronic permittivity, and is half way between at 0.3 Å.", "The study in r²SCAN has these doubts. The closed shell at a charge of −2 came out unstable beside a stable open one, from whose structure it wasn't started. So a lower form or spin of it may have been missed, and its energy and levels aren't settled. The hybrid ran only on its structures, so a level beside a charge of −2 isn't settled here either.", "As the Fermi level rises through the gap, the defect's charge seems to go from +2 to +1, then 0, then −1, then −3. (+2/+1) lies 1.49 eV above the valence-band top and 3.92 eV below the conduction-band bottom. (+1/0) lies 2.73 eV above the valence-band top and 2.69 eV below the conduction-band bottom. (0/−1) lies 3.33 eV above the valence-band top and 2.08 eV below the conduction-band bottom. (−1/−3) isn't settled, and came out 4.23 eV above the valence-band top and 1.18 eV below the conduction-band bottom. It takes more than one electron at once (negative U), and there the charge −2 lies 0.23 eV higher.", "Counting from the valence-band top, the study from r²SCAN's energies, in HSE06's gap of 4.7 eV, has (+2/+1) at 0.95 eV; (+1/0) at 2.31 eV; (0/−1) at 2.76 eV; (−1/−3) at 3.70 eV. That puts (+2/+1) 3.74 eV, (+1/0) 2.37 eV, (0/−1) 1.92 eV and (−1/−3) 0.99 eV below HSE06's conduction-band bottom. Not all of that study's levels are settled.", "At a charge of +2, it has 4 N at 1.53 to 1.61 Å, where Ga had 4 N at 1.93 to 1.96 Å. At a charge of +1, with one unpaired electron and 83% of the atoms' spin on two N, it has 3 N at 1.49 Å, where Ga had 4 N at 1.93 to 1.96 Å (of which 1 N is now 2.42 Å away), and lies 0.3 Å off the site. At a charge of 0, it has 3 N at 1.54 Å, where Ga had 4 N at 1.93 to 1.96 Å (of which 1 N is now 2.66 Å away), and lies 0.3 Å off the site. At a charge of −1, with one unpaired electron and 71% of the atoms' spin on one N, it has 2 N at 1.47 Å, where Ga had 4 N at 1.93 to 1.96 Å (of which 2 N are now 2.52 to 3.01 Å away), and lies 1.0 Å off the site. At a charge of −3, with one unpaired electron and 67% of the atoms' spin on one N, it has 1 N at 1.41 Å, where Ga had 4 N at 1.93 to 1.96 Å (of which 3 N are now 2.59 to 3.24 Å away), and lies 1.4 Å off the site.", "At a charge of −1, DD-RSH-CAM leaves a force of 0.9 eV/Å, net of any in the perfect cell, on an atom, so that state might gain up to some tenths of an eV by relaxing."]}, "run_times": {"this_property": ["Our DFT code, r²SCAN DFPT permittivity and Born charges with their ground state (12 atoms, 81 k-points, further k-points of its own for the field's response): 15 s on 4 vCPUs (AMD EPYC).", "Our DFT code, RPA@r²SCAN dielectric matrix at one q-point with its ground state (12 atoms, 9 k-points, 1,156 empty bands, 150 eV screening cutoff): 21 s on 16 vCPUs (AMD EPYC).", "Our DFT code, DD-RSH-CAM single point (12 atoms, 48 k-points): 32 s on 16 vCPUs (AMD EPYC).", "Our DFT code, r²SCAN single point (12 atoms, 81 k-points): 15 s on 4 vCPUs (AMD EPYC 7R13).", "Our DFT code, HSE06 single point (12 atoms, 48 k-points): 28 s on 16 vCPUs (AMD EPYC).", "Our DFT code, r²SCAN single point with band energies (12 atoms, 162 k-points, bands at 4 k-points): 13 s on 4 vCPUs (AMD EPYC).", "Our DFT code, r²SCAN DFPT Γ-point phonons, permittivity and Born charges with their ground state (12 atoms, 81 k-points, further k-points of its own for the field's response): 54 s on 4 vCPUs (Intel Xeon 6975P-C).", "pydefect, finite-size charge corrections, 33 runs: 2 to 4 s each on 4 vCPUs (AMD EPYC), summing to 88 s.", "Its runs, timed or not, include those on the perfect crystal, and the semilocal search for the defect's structures."]}}